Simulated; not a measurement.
{"formula": "LiCuMgF6", "space_group": "P4_2nm", "property": "Bader charges", "method": {"name": "r²SCAN, with Bader's analysis of the density", "program": "our DFT code", "known_error": "In our tests on over 100 crystals, our DFT code's and VASP's mean charges of an element differed by 0.01 e in the median, and by about 0.3 e at most, in perchlorates, where our DFT code's match a calculation with all the electrons."}, "notes": ["A Bader charge is not an oxidation state: in a salt it's usually smaller, and in an alloy it also counts how the atoms share the space.", "Our own script averages the atoms' charges, and gives any maximum of the density on a bond between two like atoms of a non-metal or metalloid to those atoms.", "The remaining notes are on the crystal's structure and ground state.", "r²SCAN can choose the wrong magnetic order, or give one to a crystal that really has none."], "caution": "The crystal's structure or ground state is in some doubt; see the notes after the results.", "values": {"mean_charges_e": {"Li": 0.92, "Cu": 1.78, "Mg": 1.8, "F": -0.75}, "mean_basin_volumes_Å3": {"Li": 2.9, "Cu": 7.0, "Mg": 4.5, "F": 13.2}}, "structure": {"cell": {"a": 4.578, "c": 8.925}, "sites": [["Li", "2a", 0, 0, 0], ["Cu", "2a", 0, 0, 0.3324], ["Mg", "2a", 0, 0, 0.6686], ["F", "4c", 0.1915, 0.1915, 0.4931], ["F", "4c", 0.1945, 0.1945, 0.1741], ["F", "4c", 0.2079, 0.2079, 0.8314]], "relaxed_in": "r²SCAN", "starting_structure": "a calculated one from the Alexandria database"}, "ground_state": {"method": "r²SCAN", "program": "our DFT code", "energy_above_hull_meV_per_atom": 0, "magnetic_order": "antiferromagnetic"}, "notes_on_the_results": {"notes": ["The remaining notes are on the crystal's structure and ground state.", "Without a U, the gap in r²SCAN of a compound with moments on an open d shell can be several times too narrow."]}, "run_times": {"this_property": ["Our DFT code, r²SCAN single point with Bader charges (36 atoms, 96 k-points, spin-polarised): 68 s on 16 vCPUs (Intel Xeon)."]}}